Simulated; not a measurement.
{"formula": "RbSb", "space_group": "P2_12_12_1", "property": "relaxed structure and ground state", "method": {"name": "PBE0", "program": "dft", "in_general": "The crystal is relaxed with density functional theory in a plane-wave PAW code, using PBE0, a hybrid functional with a quarter of exact exchange, with spin. DFT starts from a learned potential's guess (PET-MAD or PET-OMat) where that lies near the starting structure, and from the starting structure too where the guess goes far. A few collinear magnetic orders are tried wherever a moment survives, and the relaxation keeps the starting symmetry unless such an order lowers it. All this is at 0 K, for perfectly ordered crystals, without zero-point energy, spin–orbit coupling, a Hubbard U or long-range dispersion forces. Here r²SCAN relaxes each crystal first and searches its magnetic orders. PBE0 then relaxes it again on a coarser k-mesh, and its energy is corrected to the usual mesh by the change that r²SCAN shows between the two. In HSE06, where we tested it, that leaves an error of about 2 meV per atom in an insulator, and up to 20 in a metal. Where both functionals give a crystal no moments and a gap of over 0.15 eV, and r²SCAN shows that the coarser mesh displaces its structure, that is corrected in the same way.", "caveats": ["PBE0 is meant for wide gaps. In our tests, those that it put under 5 eV were 0.5 eV too wide on average, though ZnO's and AgCl's were a little too narrow."]}, "values": {"volume_Å3_per_atom": 43.68, "density_g_per_cm3": 3.94, "formation_energy_eV_per_atom": -0.514, "band_gap_eV": 1.73, "least_direct_gap_eV": 1.73, "magnetic_order": "none"}, "structure": {"cell": {"a": 7.233, "b": 7.472, "c": 12.933}, "sites": [["Rb", "4a", 0.0968, 0.1016, 0.4188], ["Rb", "4a", 0.1684, 0.3472, 0.7894], ["Sb", "4a", 0.0932, 0.5565, 0.5342], ["Sb", "4a", 0.1694, 0.1745, 0.1171]], "relaxed_in": "PBE0", "starting_structure": "a measured one from the Crystallography Open Database", "before_relaxation": {"space_group": "P2_12_12_1", "cell": {"a": 7.197, "b": 7.315, "c": 12.815}, "sites": [["Rb", "4a", 0.0926, 0.1028, 0.4169], ["Rb", "4a", 0.1744, 0.3443, 0.7866], ["Sb", "4a", 0.0897, 0.5551, 0.5341], ["Sb", "4a", 0.174, 0.1701, 0.1194]]}}, "measured": ["Measured at an unlisted temperature: a = 7.197 Å, b = 7.315 Å and c = 12.815 Å (Zeitschrift für Naturforschung B 34, 1678, 1979; COD 7221396). The relaxed volume is 3.6% larger. In the measured cell, the relaxed fractional coordinates put every atom within 0.06 Å of its measured place."], "notes_on_the_results": {"notes": ["Relaxed RbSb: space group P2_12_12_1, 16 atoms in the primitive cell, 43.68 Å³ per atom, 3.94 g/cm³", "Neighbours: Rb1 has 7 Sb at 3.70 to 4.34 Å and 6 Rb (2 at 4.11 to 4.12 and 4 at 4.64 to 4.76 Å) [1 more Sb at 4.72 Å]. Rb2 has 8 Sb (5 at 3.68 to 3.82 and 3 at 4.37 to 4.64 Å) and 6 Rb at 4.11 to 4.76 Å. Sb1 has 2 Sb at 2.85 and 2.87 Å (116° apart) and 6 Rb at 3.68 to 3.88 Å [1 more Rb at 4.34 Å]. Sb2 has 2 Sb at 2.85 and 2.87 Å (111° apart) and 7 Rb at 3.70 to 4.43 Å [2 more Rb at 4.64 to 4.72 Å].", "Formation energy: −0.514 eV per atom, from bcc Rb (space group Im-3m) and rhombohedral Sb (space group R-3m).", "Magnetism: no moments.", "r²SCAN had relaxed the crystal to 43.42 Å³ per atom.", "Band gap (PBE0): 1.73 eV, direct, at Γ. On this structure r²SCAN's gap is 0.84 eV, and direct. PBE0 is meant for wide gaps. In our tests, those that it put under 5 eV were 0.5 eV too wide on average, though ZnO's and AgCl's were a little too narrow."]}, "run_times": {"this_calculation": ["r²SCAN single point, 3 runs (16 atoms): from 42 s (18 k-points) to 52 s (64 k-points) on 4 vCPUs (Intel Xeon), summing to 2.4 min.", "r²SCAN relaxation, 2 runs (16 atoms): 11 s (75 k-points, 2 steps) and 15 s (36 k-points, 6 steps) on 16 vCPUs (AMD EPYC).", "PBE0 relaxation (16 atoms, 18 k-points, 5 steps): 57 s on 32 vCPUs (AMD EPYC).", "r²SCAN single point with band energies (16 atoms, 36 k-points, bands at 72 k-points): 20 s on 16 vCPUs (AMD EPYC).", "r²SCAN single point with band energies (16 atoms, 36 k-points, bands at 4 k-points): 47 s on 4 vCPUs (Intel Xeon).", "PBE0 single point (16 atoms, 24 k-points): 23 s on 32 vCPUs (AMD EPYC).", "Together these used 68 vCPU-minutes."]}}